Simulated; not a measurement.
{"material": "amorphous Mg₀.₆La₀.₄O₁.₂ on GaN", "family": "amorphous insulators on GaN and silicon carbide", "design": {"channel": "GaN", "host": "Mg", "guest": "La", "share": 0.4, "nitrogen": 0}, "what": "one periodic stack of amorphous Mg₀.₆La₀.₄O₁.₂ and GaN(0001), with two interfaces", "formula": "Ga120La20Mg30H18N120O69", "method": "Quenched from the melt with the learned potential PET-MAD, and partly relaxed in r²SCAN with the channel's inner planes held. The barriers use this stack's line-up, HSE06 edges for the channel, and dielectric-dependent PBE0 edges for the vibrating glass. The channel is two mirrored halves, whose backs are capped with hydrogen and face each other across a gap.", "check_against_measurements": {"summary": "Barriers for holes were compared with 18 photoemission values from three groups, mostly of simple oxides on GaN. A change of insulator within one group's values was 0.63 eV off, against 1.03 eV for predicting no change, but among the metal oxides alone it was hardly better than predicting no change. Barriers for electrons failed the same check (1.6 eV off, no better than no change), and oxynitrides, the interface's own dipole and the other properties are unchecked.", "properties": {"barrier for holes": {"bar": "missed, with an error in a change of 0.63 eV, where 0.5 was allowed and predicting no change gives 1.03", "least_change_taken_as_resolved": "0.65 eV"}}, "failed": {"barrier for electrons": "an error in a change of 1.63 eV, against a bar of 0.50 and 1.60 for predicting no change"}}, "known_limit": "Against 12 measured cases on GaN and SiC, ten of this method's conduction edges were within about 0.8 eV, as often high as low. MgO's was about 3 eV too low, and that of an oxide of Al and Ti 1.5 eV too high. So a change in the barrier for electrons between insulators was no better than predicting none.", "caveats": ["By our own rule, a cell is partly crystallised if its cations' strongest Bragg peak is over half a perfect crystal's. Glassy ones have 0.15 to 0.4 of it, and some lie between.", "The hybrid's gaps of these glasses can miss those of real films by about 2 eV either way. Silica's is 9.9 eV against a measured 8.9 (Afanas'ev and Stesmans, 2000), and MgO's barriers on GaN are 2.3 eV for holes and 0.1 for electrons, against a measured 1.2 and 2.8 (Supardan and colleagues, 2019)."], "why_null": "On GaN, this method put the conduction edge about 3 eV too low for MgO, and 1.5 eV too high for an oxide of Al and Ti, so it gives no barrier for electrons for insulators like those.", "against_photoemission": "This very pair wasn't compared. In the check's MgO on GaN, the insulator's conduction edge over the channel's valence edge is 2.91 eV below one group's measured value, and the barrier for holes is 1.12 eV above one group's measured value. This design may miss by another amount.", "quench_ps": 14.1, "partly_crystallised": false, "strongest_bragg_peak_of_the_cations": 0.2, "barriers_ev": {"electrons": null, "holes": 0.905}, "r2scan_gap_at_one_k_point_ev": 2.408, "largest_force_left_ev_angstrom": 0.141, "structure_from_learned_potential": {"lattice_angstrom": [[9.567, 5.524, 0.0], [-9.567, 5.524, 0.0], [0.0, 0.0, 46.78]], "sites_fractional": [["Ga", 0.0002, 0.4987, 0.6014], ["Ga", 0.1642, 0.8304, 0.6014], ["Ga", 0.999, 0.9975, 0.5918], ["Ga", 0.1647, 0.3317, 0.6014], ["Ga", 0.3274, 0.6638, 0.598], ["Ga", 0.3318, 0.1603, 0.5999], ["Ga", 0.5002, 0.4976, 0.5958], ["Ga", 0.6635, 0.8293, 0.6006], ["Ga", 0.4968, 0.9965, 0.5992], ["Ga", 0.6677, 0.3354, 0.5986], ["Ga", 0.8314, 0.6654, 0.6017], ["Ga", 0.8308, 0.1649, 0.6008], ["N", 0.1618, 0.6651, 0.5857], ["N", 0.3293, 0.9944, 0.5858], ["N", 0.1663, 0.1658, 0.586], ["N", 0.3287, 0.4957, 0.5855], ["N", 0.4995, 0.8313, 0.5857], ["N", 0.4976, 0.328, 0.5848], ["N", 0.6686, 0.6681, 0.5854], ["N", 0.8304, 0.9971, 0.5865], ["N", 0.6657, 0.1649, 0.5864], ["N", 0.8353, 0.5021, 0.5863], ["N", 0.9986, 0.8303, 0.5864], ["N", 0.9983, 0.3295, 0.5869], ["Ga", 0.1655, 0.6662, 0.5444], ["Ga", 0.3326, 0.9989, 0.5444], ["Ga", 0.169, 0.1691, 0.5436], ["Ga", 0.3321, 0.4994, 0.5439], ["Ga", 0.4999, 0.8331, 0.5442], ["Ga", 0.5, 0.3322, 0.5436], ["Ga", 0.6679, 0.6677, 0.5441], ["Ga", 0.8308, 0.9998, 0.5436], ["Ga", 0.6665, 0.1665, 0.5444], ["Ga", 0.8342, 0.5005, 0.5447], ["Ga", 0.0, 0.8303, 0.5437], ["Ga", 0.0, 0.3334, 0.545], ["N", 0.0, 0.5, 0.5306], ["N", 0.1667, 0.8333, 0.5306], ["N", 0.0, 0.0, 0.5306], ["N", 0.1667, 0.3333, 0.5306], ["N", 0.3333, 0.6667, 0.5306], ["N", 0.3333, 0.1667, 0.5306], ["N", 0.5, 0.5, 0.5306], ["N", 0.6667, 0.8333, 0.5306], ["N", 0.5, 0.0, 0.5306], ["N", 0.6667, 0.3333, 0.5306], ["N", 0.8333, 0.6667, 0.5306], ["N", 0.8333, 0.1667, 0.5306], ["Ga", 0.0, 0.5, 0.4887], ["Ga", 0.1667, 0.8333, 0.4887], ["Ga", 0.0, 0.0, 0.4887], ["Ga", 0.1667, 0.3333, 0.4887], ["Ga", 0.3333, 0.6667, 0.4887], ["Ga", 0.3333, 0.1667, 0.4887], ["Ga", 0.5, 0.5, 0.4887], ["Ga", 0.6667, 0.8333, 0.4887], ["Ga", 0.5, 0.0, 0.4887], ["Ga", 0.6667, 0.3333, 0.4887], ["Ga", 0.8333, 0.6667, 0.4887], ["Ga", 0.8333, 0.1667, 0.4887], ["N", 0.1667, 0.6667, 0.4751], ["N", 0.3333, 1.0, 0.4751], ["N", 0.1667, 0.1667, 0.4751], ["N", 0.3333, 0.5, 0.4751], ["N", 0.5, 0.8333, 0.4751], ["N", 0.5, 0.3333, 0.4751], ["N", 0.6667, 0.6667, 0.4751], ["N", 0.8333, 1.0, 0.4751], ["N", 0.6667, 0.1667, 0.4751], ["N", 0.8333, 0.5, 0.4751], ["N", 0.0, 0.8333, 0.4751], ["N", 1.0, 0.3333, 0.4751], ["Ga", 0.1667, 0.6667, 0.4332], ["Ga", 0.3333, 1.0, 0.4332], ["Ga", 0.1667, 0.1667, 0.4332], ["Ga", 0.3333, 0.5, 0.4332], ["Ga", 0.5, 0.8333, 0.4332], ["Ga", 0.5, 0.3333, 0.4332], ["Ga", 0.6667, 0.6667, 0.4332], ["Ga", 0.8333, 1.0, 0.4332], ["Ga", 0.6667, 0.1667, 0.4332], ["Ga", 0.8333, 0.5, 0.4332], ["Ga", 0.0, 0.8333, 0.4332], ["Ga", 1.0, 0.3333, 0.4332], ["N", 0.0, 0.5, 0.4195], ["N", 0.1667, 0.8333, 0.4195], ["N", 0.0, 0.0, 0.4195], ["N", 0.1667, 0.3333, 0.4195], ["N", 0.3333, 0.6667, 0.4195], ["N", 0.3333, 0.1667, 0.4195], ["N", 0.5, 0.5, 0.4195], ["N", 0.6667, 0.8333, 0.4195], ["N", 0.5, 0.0, 0.4195], ["N", 0.6667, 0.3333, 0.4195], ["N", 0.8333, 0.6667, 0.4195], ["N", 0.8333, 0.1667, 0.4195], ["Ga", 0.0, 0.5, 0.3777], ["Ga", 0.1667, 0.8333, 0.3777], ["Ga", 0.0, 0.0, 0.3777], ["Ga", 0.1667, 0.3333, 0.3777], ["Ga", 0.3333, 0.6667, 0.3777], ["Ga", 0.3333, 0.1667, 0.3777], ["Ga", 0.5, 0.5, 0.3777], ["Ga", 0.6667, 0.8333, 0.3777], ["Ga", 0.5, 0.0, 0.3777], ["Ga", 0.6667, 0.3333, 0.3777], ["Ga", 0.8333, 0.6667, 0.3777], ["Ga", 0.8333, 0.1667, 0.3777], ["N", 0.1667, 0.6667, 0.364], ["N", 0.3333, 1.0, 0.364], ["N", 0.1667, 0.1667, 0.364], ["N", 0.3333, 0.5, 0.364], ["N", 0.5, 0.8333, 0.364], ["N", 0.5, 0.3333, 0.364], ["N", 0.6667, 0.6667, 0.364], ["N", 0.8333, 1.0, 0.364], ["N", 0.6667, 0.1667, 0.364], ["N", 0.8333, 0.5, 0.364], ["N", 0.0, 0.8333, 0.364], ["N", 1.0, 0.3333, 0.364], ["H", 0.3333, 1.0, 0.3422], ["H", 0.1667, 0.1667, 0.3422], ["H", 0.3333, 0.5, 0.3422], ["H", 0.5, 0.8333, 0.3422], ["H", 0.6667, 0.6667, 0.3422], ["H", 0.6667, 0.1667, 0.3422], ["H", 0.8333, 0.5, 0.3422], ["H", 0.0, 0.8333, 0.3422], ["H", 1.0, 0.3333, 0.3422], ["Ga", 0.9983, 0.5032, 0.0008], ["Ga", 0.1693, 0.831, 0.9978], ["Ga", 0.0034, 0.9984, 0.0005], ["Ga", 0.1682, 0.331, 0.0023], ["Ga", 0.3293, 0.6661, 0.0049], ["Ga", 0.3347, 0.1644, 0.998], ["Ga", 0.5049, 0.4976, 0.0025], ["Ga", 0.6604, 0.8273, 0.0005], ["Ga", 0.4997, 0.9971, 0.0006], ["Ga", 0.6687, 0.3329, 0.0008], ["Ga", 0.8337, 0.6661, 0.9967], ["Ga", 0.8345, 0.1638, 0.0011], ["N", 0.1618, 0.6671, 0.0153], ["N", 0.3326, 0.9985, 0.0128], ["N", 0.1686, 0.1644, 0.0138], ["N", 0.3352, 0.4974, 0.0148], ["N", 0.4998, 0.8328, 0.0153], ["N", 0.4994, 0.3278, 0.0141], ["N", 0.6705, 0.6664, 0.0137], ["N", 0.8336, 0.9961, 0.0132], ["N", 0.6686, 0.165, 0.0138], ["N", 0.8308, 0.502, 0.0137], ["N", 0.0013, 0.8304, 0.0121], ["N", 0.0007, 0.3329, 0.0136], ["Ga", 0.1651, 0.6673, 0.0563], ["Ga", 0.3327, 0.9996, 0.0549], ["Ga", 0.1674, 0.166, 0.0556], ["Ga", 0.3338, 0.4993, 0.0564], ["Ga", 0.501, 0.8342, 0.0564], ["Ga", 0.4995, 0.3317, 0.0557], ["Ga", 0.6684, 0.6671, 0.0555], ["Ga", 0.8336, 0.9994, 0.0554], ["Ga", 0.6668, 0.1665, 0.0556], ["Ga", 0.8327, 0.501, 0.0553], ["Ga", 0.0, 0.8319, 0.0546], ["Ga", 1.0, 0.3336, 0.0557], ["N", 0.0, 0.5, 0.0692], ["N", 0.1667, 0.8333, 0.0692], ["N", 0.0, 0.0, 0.0692], ["N", 0.1667, 0.3333, 0.0692], ["N", 0.3333, 0.6667, 0.0692], ["N", 0.3333, 0.1667, 0.0692], ["N", 0.5, 0.5, 0.0692], ["N", 0.6667, 0.8333, 0.0692], ["N", 0.5, 0.0, 0.0692], ["N", 0.6667, 0.3333, 0.0692], ["N", 0.8333, 0.6667, 0.0692], ["N", 0.8333, 0.1667, 0.0692], ["Ga", 0.0, 0.5, 0.111], ["Ga", 0.1667, 0.8333, 0.111], ["Ga", 0.0, 0.0, 0.111], ["Ga", 0.1667, 0.3333, 0.111], ["Ga", 0.3333, 0.6667, 0.111], ["Ga", 0.3333, 0.1667, 0.111], ["Ga", 0.5, 0.5, 0.111], ["Ga", 0.6667, 0.8333, 0.111], ["Ga", 0.5, 0.0, 0.111], ["Ga", 0.6667, 0.3333, 0.111], ["Ga", 0.8333, 0.6667, 0.111], ["Ga", 0.8333, 0.1667, 0.111], ["N", 0.1667, 0.6667, 0.1247], ["N", 0.3333, 1.0, 0.1247], ["N", 0.1667, 0.1667, 0.1247], ["N", 0.3333, 0.5, 0.1247], ["N", 0.5, 0.8333, 0.1247], ["N", 0.5, 0.3333, 0.1247], ["N", 0.6667, 0.6667, 0.1247], ["N", 0.8333, 1.0, 0.1247], ["N", 0.6667, 0.1667, 0.1247], ["N", 0.8333, 0.5, 0.1247], ["N", 0.0, 0.8333, 0.1247], ["N", 1.0, 0.3333, 0.1247], ["Ga", 0.1667, 0.6667, 0.1666], ["Ga", 0.3333, 1.0, 0.1666], ["Ga", 0.1667, 0.1667, 0.1666], ["Ga", 0.3333, 0.5, 0.1666], ["Ga", 0.5, 0.8333, 0.1666], ["Ga", 0.5, 0.3333, 0.1666], ["Ga", 0.6667, 0.6667, 0.1666], ["Ga", 0.8333, 1.0, 0.1666], ["Ga", 0.6667, 0.1667, 0.1666], ["Ga", 0.8333, 0.5, 0.1666], ["Ga", 0.0, 0.8333, 0.1666], ["Ga", 1.0, 0.3333, 0.1666], ["N", 0.0, 0.5, 0.1802], ["N", 0.1667, 0.8333, 0.1802], ["N", 0.0, 0.0, 0.1802], ["N", 0.1667, 0.3333, 0.1802], ["N", 0.3333, 0.6667, 0.1802], ["N", 0.3333, 0.1667, 0.1802], ["N", 0.5, 0.5, 0.1802], ["N", 0.6667, 0.8333, 0.1802], ["N", 0.5, 0.0, 0.1802], ["N", 0.6667, 0.3333, 0.1802], ["N", 0.8333, 0.6667, 0.1802], ["N", 0.8333, 0.1667, 0.1802], ["Ga", 0.0, 0.5, 0.2221], ["Ga", 0.1667, 0.8333, 0.2221], ["Ga", 0.0, 0.0, 0.2221], ["Ga", 0.1667, 0.3333, 0.2221], ["Ga", 0.3333, 0.6667, 0.2221], ["Ga", 0.3333, 0.1667, 0.2221], ["Ga", 0.5, 0.5, 0.2221], ["Ga", 0.6667, 0.8333, 0.2221], ["Ga", 0.5, 0.0, 0.2221], ["Ga", 0.6667, 0.3333, 0.2221], ["Ga", 0.8333, 0.6667, 0.2221], ["Ga", 0.8333, 0.1667, 0.2221], ["N", 0.1667, 0.6667, 0.2358], ["N", 0.3333, 1.0, 0.2358], ["N", 0.1667, 0.1667, 0.2358], ["N", 0.3333, 0.5, 0.2358], ["N", 0.5, 0.8333, 0.2358], ["N", 0.5, 0.3333, 0.2358], ["N", 0.6667, 0.6667, 0.2358], ["N", 0.8333, 1.0, 0.2358], ["N", 0.6667, 0.1667, 0.2358], ["N", 0.8333, 0.5, 0.2358], ["N", 0.0, 0.8333, 0.2358], ["N", 1.0, 0.3333, 0.2358], ["H", 0.3333, 1.0, 0.2576], ["H", 0.1667, 0.1667, 0.2576], ["H", 0.3333, 0.5, 0.2576], ["H", 0.5, 0.8333, 0.2576], ["H", 0.6667, 0.6667, 0.2576], ["H", 0.6667, 0.1667, 0.2576], ["H", 0.8333, 0.5, 0.2576], ["H", 0.0, 0.8333, 0.2576], ["H", 1.0, 0.3333, 0.2576], ["O", 0.6946, 0.0857, 0.8515], ["Mg", 0.3532, 0.3367, 0.6527], ["Mg", 0.2021, 0.151, 0.7809], ["Mg", 0.2616, 0.8794, 0.8604], ["Mg", 0.3262, 0.8289, 0.6547], ["O", 0.4893, 0.9957, 0.6389], ["O", 0.9591, 0.5399, 0.7002], ["O", 0.8827, 0.6594, 0.82], ["Mg", 0.8619, 0.8341, 0.8752], ["O", 0.314, 0.7514, 0.6924], ["O", 0.5044, 0.5026, 0.6348], ["La", 0.6102, 0.0487, 0.7305], ["O", 0.012, 0.3887, 0.9097], ["O", 0.4618, 0.1228, 0.7467], ["Mg", 0.9882, 0.6889, 0.8563], ["La", 0.0042, 0.7608, 0.6784], ["La", 0.2202, 0.4212, 0.8906], ["O", 0.9516, 0.9707, 0.6764], ["O", 0.1805, 0.5165, 0.7336], ["Mg", 0.7789, 0.4406, 0.8078], ["O", 0.433, 0.8373, 0.7489], ["O", 0.3743, 0.8269, 0.8836], ["O", 0.5079, 0.9956, 0.9613], ["O", 0.3318, 0.1784, 0.9584], ["O", 0.3927, 0.2531, 0.7959], ["La", 0.5491, 0.8459, 0.8538], ["O", 0.3051, 0.4074, 0.847], ["O", 0.3078, 0.6516, 0.9668], ["O", 0.613, 0.1401, 0.6859], ["O", 0.1514, 0.1137, 0.7412], ["O", 0.8278, 0.6719, 0.6408], ["Mg", 0.755, 0.8153, 0.6742], ["O", 0.3244, 0.666, 0.6371], ["La", 0.1561, 0.4805, 0.8195], ["O", 0.8289, 0.9085, 0.9101], ["O", 0.4866, 0.332, 0.681], ["O", 0.838, 0.6741, 0.9561], ["O", 0.6538, 0.8987, 0.6971], ["Mg", 0.6644, 0.1567, 0.9472], ["Mg", 0.6464, 0.996, 0.66], ["La", 0.8308, 0.4585, 0.9242], ["O", 0.6428, 0.7027, 0.7938], ["Mg", 0.5073, 0.1804, 0.6552], ["La", 0.1272, 0.1211, 0.845], ["La", 0.8641, 0.1615, 0.8875], ["O", 0.1778, 0.8302, 0.9576], ["Mg", 0.8287, 0.9827, 0.9485], ["O", 0.7249, 0.4533, 0.7677], ["O", 0.0171, 0.2893, 0.8521], ["Mg", 0.1708, 0.177, 0.9428], ["O", 0.0868, 0.8851, 0.8738], ["O", 0.6, 0.4436, 0.9104], ["Mg", 0.3422, 0.5122, 0.9545], ["Mg", 0.4833, 0.727, 0.7776], ["O", 0.3364, 0.5272, 0.7892], ["O", 0.1722, 0.3368, 0.9612], ["O", 0.9856, 0.2598, 0.6915], ["La", 0.4038, 0.0022, 0.7946], ["O", 0.8667, 0.6462, 0.8903], ["O", 0.6477, 0.826, 0.6405], ["O", 0.94, 0.4066, 0.7993], ["Mg", 0.7855, 0.7673, 0.822], ["La", 0.1713, 0.507, 0.6788], ["Mg", 0.4788, 0.6491, 0.6499], ["La", 0.3284, 0.1415, 0.712], ["Mg", 0.6772, 0.5182, 0.8726], ["O", 0.4026, 0.6, 0.9169], ["O", 0.3904, 0.0498, 0.842], ["O", 0.8866, 0.9539, 0.842], ["O", 0.4245, 0.3645, 0.7388], ["O", 0.0803, 0.7002, 0.7612], ["O", 0.8398, 0.1602, 0.96], ["Mg", 0.0082, 0.3433, 0.95], ["Mg", 0.0674, 0.7485, 0.801], ["O", 0.5009, 0.4934, 0.963], ["O", 0.6368, 0.1896, 0.8017], ["O", 0.6591, 0.3202, 0.9613], ["O", 0.159, 0.8239, 0.6408], ["O", 0.8281, 0.1618, 0.7541], ["Mg", 0.994, 0.1528, 0.6583], ["La", 0.9581, 0.4598, 0.7477], ["O", 0.0108, 0.0095, 0.9601], ["O", 0.0826, 0.1993, 0.803], ["O", 0.7178, 0.2213, 0.9089], ["O", 0.3957, 0.5459, 0.6849], ["La", 0.8314, 0.3368, 0.6706], ["O", 0.6656, 0.6859, 0.8596], ["Mg", 0.2377, 0.7522, 0.7311], ["O", 0.3357, 0.1626, 0.6387], ["La", 0.8374, 0.1589, 0.8061], ["O", 0.6698, 0.3455, 0.6381], ["O", 0.4743, 0.8374, 0.8109], ["O", 0.7037, 0.6294, 0.693], ["La", 0.4837, 0.4652, 0.8168], ["O", 0.1413, 0.1926, 0.9015], ["La", 0.7224, 0.6531, 0.7498], ["Mg", 0.505, 0.3337, 0.9444], ["Mg", 0.3248, 0.4729, 0.7485], ["O", 0.9023, 0.858, 0.7414], ["Mg", 0.0864, 0.8908, 0.7505], ["La", 0.0263, 0.8457, 0.9287], ["O", 0.1679, 0.31, 0.6411], ["O", 0.0039, 0.4831, 0.6401], ["O", 0.1497, 0.704, 0.8355], ["O", 0.9758, 0.4875, 0.9625], ["La", 0.367, 0.8114, 0.9334], ["Mg", 0.5304, 0.3026, 0.7647], ["La", 0.6371, 0.6645, 0.9263], ["Mg", 0.6584, 0.5061, 0.6569], ["La", 0.9403, 0.0708, 0.7238], ["O", 0.1562, 0.9527, 0.7911], ["Mg", 0.5089, 0.4886, 0.7056], ["Mg", 0.5882, 0.1914, 0.8436], ["O", 0.6567, 0.826, 0.9613], ["Mg", 0.4678, 0.7354, 0.7109], ["O", 0.8247, 0.1418, 0.6403], ["O", 0.5115, 0.6383, 0.7395], ["O", 0.1809, 0.892, 0.7147], ["O", 0.6488, 0.3938, 0.8415]]}, "structure_after_r2scan": {"lattice_angstrom": [[9.567, 5.524, 0.0], [-9.567, 5.524, 0.0], [0.0, 0.0, 46.78]], "sites_fractional": [["Ga", 0.0008, 0.5005, 0.6015], ["Ga", 0.1644, 0.8322, 0.6014], ["Ga", 0.9997, 0.9994, 0.5924], ["Ga", 0.1653, 0.334, 0.6015], ["Ga", 0.3281, 0.6662, 0.5981], ["Ga", 0.3322, 0.1624, 0.6], ["Ga", 0.5011, 0.5005, 0.596], ["Ga", 0.6646, 0.832, 0.601], ["Ga", 0.4978, 0.9992, 0.5993], ["Ga", 0.6684, 0.3379, 0.5987], ["Ga", 0.8329, 0.6672, 0.6016], ["Ga", 0.831, 0.1676, 0.601], ["N", 0.1624, 0.667, 0.5857], ["N", 0.3301, 0.9966, 0.5858], ["N", 0.1668, 0.1677, 0.5861], ["N", 0.3294, 0.4981, 0.5856], ["N", 0.5005, 0.8337, 0.5858], ["N", 0.4983, 0.3308, 0.5849], ["N", 0.6698, 0.6707, 0.5855], ["N", 0.8312, 0.9995, 0.5867], ["N", 0.6662, 0.1674, 0.5863], ["N", 0.8362, 0.5037, 0.5862], ["N", 0.9994, 0.8324, 0.5862], ["N", 0.999, 0.3313, 0.5868], ["Ga", 0.1654, 0.6664, 0.5445], ["Ga", 0.3327, 0.9992, 0.5445], ["Ga", 0.1689, 0.1692, 0.5438], ["Ga", 0.3321, 0.4996, 0.5441], ["Ga", 0.5001, 0.8335, 0.5444], ["Ga", 0.5001, 0.3325, 0.5439], ["Ga", 0.6681, 0.6681, 0.5443], ["Ga", 0.8309, 0.9999, 0.544], ["Ga", 0.6665, 0.1669, 0.5446], ["Ga", 0.8344, 0.5008, 0.5448], ["Ga", 0.0001, 0.8308, 0.544], ["Ga", 0.0001, 0.3336, 0.5451], ["N", 0.0, 0.5, 0.5306], ["N", 0.1667, 0.8333, 0.5306], ["N", 0.0, 0.0, 0.5306], ["N", 0.1667, 0.3333, 0.5306], ["N", 0.3333, 0.6667, 0.5306], ["N", 0.3333, 0.1667, 0.5306], ["N", 0.5, 0.5, 0.5306], ["N", 0.6667, 0.8333, 0.5306], ["N", 0.5, 0.0, 0.5306], ["N", 0.6667, 0.3333, 0.5306], ["N", 0.8333, 0.6667, 0.5306], ["N", 0.8333, 0.1667, 0.5306], ["Ga", 0.0, 0.5, 0.4887], ["Ga", 0.1667, 0.8333, 0.4887], ["Ga", 0.0, 0.0, 0.4887], ["Ga", 0.1667, 0.3333, 0.4887], ["Ga", 0.3333, 0.6667, 0.4887], ["Ga", 0.3333, 0.1667, 0.4887], ["Ga", 0.5, 0.5, 0.4887], ["Ga", 0.6667, 0.8333, 0.4887], ["Ga", 0.5, 0.0, 0.4887], ["Ga", 0.6667, 0.3333, 0.4887], ["Ga", 0.8333, 0.6667, 0.4887], ["Ga", 0.8333, 0.1667, 0.4887], ["N", 0.1667, 0.6667, 0.4751], ["N", 0.3333, 1.0, 0.4751], ["N", 0.1667, 0.1667, 0.4751], ["N", 0.3333, 0.5, 0.4751], ["N", 0.5, 0.8333, 0.4751], ["N", 0.5, 0.3333, 0.4751], ["N", 0.6667, 0.6667, 0.4751], ["N", 0.8333, 1.0, 0.4751], ["N", 0.6667, 0.1667, 0.4751], ["N", 0.8333, 0.5, 0.4751], ["N", 0.0, 0.8333, 0.4751], ["N", 1.0, 0.3333, 0.4751], ["Ga", 0.1667, 0.6667, 0.4332], ["Ga", 0.3333, 1.0, 0.4332], ["Ga", 0.1667, 0.1667, 0.4332], ["Ga", 0.3333, 0.5, 0.4332], ["Ga", 0.5, 0.8333, 0.4332], ["Ga", 0.5, 0.3333, 0.4332], ["Ga", 0.6667, 0.6667, 0.4332], ["Ga", 0.8333, 1.0, 0.4332], ["Ga", 0.6667, 0.1667, 0.4332], ["Ga", 0.8333, 0.5, 0.4332], ["Ga", 0.0, 0.8333, 0.4332], ["Ga", 1.0, 0.3333, 0.4332], ["N", 0.0, 0.5, 0.4195], ["N", 0.1667, 0.8333, 0.4195], ["N", 0.0, 0.0, 0.4195], ["N", 0.1667, 0.3333, 0.4195], ["N", 0.3333, 0.6667, 0.4195], ["N", 0.3333, 0.1667, 0.4195], ["N", 0.5, 0.5, 0.4195], ["N", 0.6667, 0.8333, 0.4195], ["N", 0.5, 0.0, 0.4195], ["N", 0.6667, 0.3333, 0.4195], ["N", 0.8333, 0.6667, 0.4195], ["N", 0.8333, 0.1667, 0.4195], ["Ga", 0.0, 0.5, 0.3777], ["Ga", 0.1667, 0.8333, 0.3777], ["Ga", 0.0, 0.0, 0.3777], ["Ga", 0.1667, 0.3333, 0.3777], ["Ga", 0.3333, 0.6667, 0.3777], ["Ga", 0.3333, 0.1667, 0.3777], ["Ga", 0.5, 0.5, 0.3777], ["Ga", 0.6667, 0.8333, 0.3777], ["Ga", 0.5, 0.0, 0.3777], ["Ga", 0.6667, 0.3333, 0.3777], ["Ga", 0.8333, 0.6667, 0.3777], ["Ga", 0.8333, 0.1667, 0.3777], ["N", 0.1667, 0.6667, 0.364], ["N", 0.3333, 1.0, 0.364], ["N", 0.1667, 0.1667, 0.364], ["N", 0.3333, 0.5, 0.364], ["N", 0.5, 0.8333, 0.364], ["N", 0.5, 0.3333, 0.364], ["N", 0.6667, 0.6667, 0.364], ["N", 0.8333, 1.0, 0.364], ["N", 0.6667, 0.1667, 0.364], ["N", 0.8333, 0.5, 0.364], ["N", 0.0, 0.8333, 0.364], ["N", 1.0, 0.3333, 0.364], ["H", 0.3333, 1.0, 0.3422], ["H", 0.1667, 0.1667, 0.3422], ["H", 0.3333, 0.5, 0.3422], ["H", 0.5, 0.8333, 0.3422], ["H", 0.6667, 0.6667, 0.3422], ["H", 0.6667, 0.1667, 0.3422], ["H", 0.8333, 0.5, 0.3422], ["H", 0.0, 0.8333, 0.3422], ["H", 1.0, 0.3333, 0.3422], ["Ga", 0.9989, 0.5056, 0.001], ["Ga", 0.1704, 0.8331, 0.9977], ["Ga", 0.0051, 0.0009, 0.0002], ["Ga", 0.1698, 0.3327, 0.0019], ["Ga", 0.3289, 0.6671, 0.0046], ["Ga", 0.3357, 0.1667, 0.9977], ["Ga", 0.5061, 0.4997, 0.0023], ["Ga", 0.6605, 0.8292, 0.0002], ["Ga", 0.5009, 1.0, 0.0005], ["Ga", 0.6697, 0.3351, 0.0006], ["Ga", 0.8347, 0.6683, 0.9966], ["Ga", 0.8357, 0.1662, 0.001], ["N", 0.1625, 0.6693, 0.0154], ["N", 0.3337, 0.0009, 0.0128], ["N", 0.1699, 0.1664, 0.0138], ["N", 0.3363, 0.4992, 0.0148], ["N", 0.4995, 0.8341, 0.0151], ["N", 0.5005, 0.3299, 0.0141], ["N", 0.6713, 0.6688, 0.0137], ["N", 0.8346, 0.9979, 0.0131], ["N", 0.6701, 0.1674, 0.0139], ["N", 0.8312, 0.504, 0.0139], ["N", 0.0024, 0.8327, 0.0121], ["N", 0.0023, 0.3349, 0.0136], ["Ga", 0.1652, 0.6676, 0.0562], ["Ga", 0.3327, 1.0, 0.0547], ["Ga", 0.1676, 0.1663, 0.0555], ["Ga", 0.3339, 0.4995, 0.0562], ["Ga", 0.5008, 0.8344, 0.0562], ["Ga", 0.4995, 0.3319, 0.0555], ["Ga", 0.6686, 0.6674, 0.0553], ["Ga", 0.8336, 0.9995, 0.0552], ["Ga", 0.6669, 0.1669, 0.0555], ["Ga", 0.8326, 0.5013, 0.0553], ["Ga", 0.0002, 0.8322, 0.0544], ["Ga", 0.0002, 0.3338, 0.0556], ["N", 0.0, 0.5, 0.0692], ["N", 0.1667, 0.8333, 0.0692], ["N", 0.0, 0.0, 0.0692], ["N", 0.1667, 0.3333, 0.0692], ["N", 0.3333, 0.6667, 0.0692], ["N", 0.3333, 0.1667, 0.0692], ["N", 0.5, 0.5, 0.0692], ["N", 0.6667, 0.8333, 0.0692], ["N", 0.5, 0.0, 0.0692], ["N", 0.6667, 0.3333, 0.0692], ["N", 0.8333, 0.6667, 0.0692], ["N", 0.8333, 0.1667, 0.0692], ["Ga", 0.0, 0.5, 0.111], ["Ga", 0.1667, 0.8333, 0.111], ["Ga", 0.0, 0.0, 0.111], ["Ga", 0.1667, 0.3333, 0.111], ["Ga", 0.3333, 0.6667, 0.111], ["Ga", 0.3333, 0.1667, 0.111], ["Ga", 0.5, 0.5, 0.111], ["Ga", 0.6667, 0.8333, 0.111], ["Ga", 0.5, 0.0, 0.111], ["Ga", 0.6667, 0.3333, 0.111], ["Ga", 0.8333, 0.6667, 0.111], ["Ga", 0.8333, 0.1667, 0.111], ["N", 0.1667, 0.6667, 0.1247], ["N", 0.3333, 1.0, 0.1247], ["N", 0.1667, 0.1667, 0.1247], ["N", 0.3333, 0.5, 0.1247], ["N", 0.5, 0.8333, 0.1247], ["N", 0.5, 0.3333, 0.1247], ["N", 0.6667, 0.6667, 0.1247], ["N", 0.8333, 1.0, 0.1247], ["N", 0.6667, 0.1667, 0.1247], ["N", 0.8333, 0.5, 0.1247], ["N", 0.0, 0.8333, 0.1247], ["N", 1.0, 0.3333, 0.1247], ["Ga", 0.1667, 0.6667, 0.1666], ["Ga", 0.3333, 1.0, 0.1666], ["Ga", 0.1667, 0.1667, 0.1666], ["Ga", 0.3333, 0.5, 0.1666], ["Ga", 0.5, 0.8333, 0.1666], ["Ga", 0.5, 0.3333, 0.1666], ["Ga", 0.6667, 0.6667, 0.1666], ["Ga", 0.8333, 1.0, 0.1666], ["Ga", 0.6667, 0.1667, 0.1666], ["Ga", 0.8333, 0.5, 0.1666], ["Ga", 0.0, 0.8333, 0.1666], ["Ga", 1.0, 0.3333, 0.1666], ["N", 0.0, 0.5, 0.1802], ["N", 0.1667, 0.8333, 0.1802], ["N", 0.0, 0.0, 0.1802], ["N", 0.1667, 0.3333, 0.1802], ["N", 0.3333, 0.6667, 0.1802], ["N", 0.3333, 0.1667, 0.1802], ["N", 0.5, 0.5, 0.1802], ["N", 0.6667, 0.8333, 0.1802], ["N", 0.5, 0.0, 0.1802], ["N", 0.6667, 0.3333, 0.1802], ["N", 0.8333, 0.6667, 0.1802], ["N", 0.8333, 0.1667, 0.1802], ["Ga", 0.0, 0.5, 0.2221], ["Ga", 0.1667, 0.8333, 0.2221], ["Ga", 0.0, 0.0, 0.2221], ["Ga", 0.1667, 0.3333, 0.2221], ["Ga", 0.3333, 0.6667, 0.2221], ["Ga", 0.3333, 0.1667, 0.2221], ["Ga", 0.5, 0.5, 0.2221], ["Ga", 0.6667, 0.8333, 0.2221], ["Ga", 0.5, 0.0, 0.2221], ["Ga", 0.6667, 0.3333, 0.2221], ["Ga", 0.8333, 0.6667, 0.2221], ["Ga", 0.8333, 0.1667, 0.2221], ["N", 0.1667, 0.6667, 0.2358], ["N", 0.3333, 1.0, 0.2358], ["N", 0.1667, 0.1667, 0.2358], ["N", 0.3333, 0.5, 0.2358], ["N", 0.5, 0.8333, 0.2358], ["N", 0.5, 0.3333, 0.2358], ["N", 0.6667, 0.6667, 0.2358], ["N", 0.8333, 1.0, 0.2358], ["N", 0.6667, 0.1667, 0.2358], ["N", 0.8333, 0.5, 0.2358], ["N", 0.0, 0.8333, 0.2358], ["N", 1.0, 0.3333, 0.2358], ["H", 0.3333, 1.0, 0.2576], ["H", 0.1667, 0.1667, 0.2576], ["H", 0.3333, 0.5, 0.2576], ["H", 0.5, 0.8333, 0.2576], ["H", 0.6667, 0.6667, 0.2576], ["H", 0.6667, 0.1667, 0.2576], ["H", 0.8333, 0.5, 0.2576], ["H", 0.0, 0.8333, 0.2576], ["H", 1.0, 0.3333, 0.2576], ["O", 0.6944, 0.0791, 0.8523], ["Mg", 0.3545, 0.3426, 0.6529], ["Mg", 0.2128, 0.1697, 0.7808], ["Mg", 0.2665, 0.8895, 0.8616], ["Mg", 0.3273, 0.8356, 0.6546], ["O", 0.4911, 0.0024, 0.6389], ["O", 0.9597, 0.5492, 0.7006], ["O", 0.8875, 0.6739, 0.8204], ["Mg", 0.8686, 0.8446, 0.8754], ["O", 0.317, 0.7612, 0.6923], ["O", 0.505, 0.5092, 0.6349], ["La", 0.6163, 0.061, 0.7319], ["O", 0.0161, 0.395, 0.9102], ["O", 0.4651, 0.1338, 0.7488], ["Mg", 0.9904, 0.6954, 0.8561], ["La", 0.0056, 0.7724, 0.6787], ["La", 0.2223, 0.431, 0.8892], ["O", 0.9523, 0.98, 0.6765], ["O", 0.1858, 0.5281, 0.7335], ["Mg", 0.7705, 0.4272, 0.8077], ["O", 0.4382, 0.8485, 0.7487], ["O", 0.3734, 0.8329, 0.885], ["O", 0.5117, 0.0017, 0.9616], ["O", 0.3342, 0.1833, 0.9583], ["O", 0.3991, 0.2742, 0.7977], ["La", 0.5355, 0.8254, 0.8541], ["O", 0.3556, 0.5364, 0.8489], ["O", 0.3018, 0.6472, 0.9667], ["O", 0.6121, 0.1487, 0.6867], ["O", 0.1587, 0.1259, 0.7414], ["O", 0.8311, 0.6748, 0.6404], ["Mg", 0.7551, 0.8268, 0.6753], ["O", 0.3265, 0.6725, 0.637], ["La", 0.1714, 0.5179, 0.8189], ["O", 0.8337, 0.9157, 0.9103], ["O", 0.4913, 0.343, 0.6809], ["O", 0.8394, 0.6785, 0.9564], ["O", 0.6569, 0.9107, 0.6977], ["Mg", 0.6676, 0.161, 0.9467], ["Mg", 0.6468, 0.0047, 0.6608], ["La", 0.8344, 0.4612, 0.9241], ["O", 0.6455, 0.7151, 0.7948], ["Mg", 0.5091, 0.1872, 0.6554], ["La", 0.142, 0.1051, 0.844], ["La", 0.8709, 0.1687, 0.886], ["O", 0.1801, 0.8334, 0.9579], ["Mg", 0.8313, 0.9872, 0.9485], ["O", 0.7259, 0.4622, 0.7683], ["O", 0.0342, 0.3162, 0.8525], ["Mg", 0.1745, 0.1813, 0.9412], ["O", 0.088, 0.8909, 0.874], ["O", 0.6042, 0.4494, 0.9102], ["Mg", 0.344, 0.5138, 0.9538], ["Mg", 0.4853, 0.7373, 0.7776], ["O", 0.3407, 0.535, 0.7882], ["O", 0.1741, 0.3377, 0.961], ["O", 0.9849, 0.269, 0.6918], ["La", 0.4113, 0.0152, 0.7965], ["O", 0.8741, 0.6519, 0.8912], ["O", 0.6488, 0.8324, 0.6408], ["O", 0.9458, 0.4171, 0.7993], ["Mg", 0.7929, 0.7811, 0.8222], ["La", 0.1735, 0.5166, 0.6794], ["Mg", 0.48, 0.6558, 0.6505], ["La", 0.3385, 0.1532, 0.7124], ["Mg", 0.6858, 0.5272, 0.8727], ["O", 0.4076, 0.6077, 0.917], ["O", 0.3834, 0.0673, 0.8438], ["O", 0.9002, 0.966, 0.8422], ["O", 0.4273, 0.3742, 0.7386], ["O", 0.0872, 0.713, 0.7616], ["O", 0.8427, 0.1647, 0.9601], ["Mg", 0.0119, 0.3484, 0.9502], ["Mg", 0.0689, 0.7621, 0.8009], ["O", 0.5032, 0.4965, 0.9629], ["O", 0.6454, 0.2004, 0.8041], ["O", 0.6606, 0.3231, 0.9613], ["O", 0.1597, 0.8294, 0.6406], ["O", 0.8342, 0.1653, 0.7556], ["Mg", 0.9932, 0.1616, 0.6587], ["La", 0.964, 0.4711, 0.7482], ["O", 0.0142, 0.0146, 0.9599], ["O", 0.0937, 0.2052, 0.8053], ["O", 0.7211, 0.2262, 0.9084], ["O", 0.398, 0.5547, 0.6854], ["La", 0.8322, 0.3458, 0.6711], ["O", 0.678, 0.6973, 0.8602], ["Mg", 0.2428, 0.766, 0.7312], ["O", 0.3379, 0.1686, 0.6387], ["La", 0.8576, 0.1731, 0.808], ["O", 0.6705, 0.3509, 0.638], ["O", 0.4619, 0.837, 0.8115], ["O", 0.708, 0.6413, 0.6929], ["La", 0.4908, 0.4892, 0.8181], ["O", 0.1545, 0.1998, 0.8995], ["La", 0.7275, 0.6632, 0.7503], ["Mg", 0.5076, 0.3377, 0.944], ["Mg", 0.3298, 0.4839, 0.7481], ["O", 0.909, 0.8676, 0.7421], ["Mg", 0.0956, 0.9068, 0.7508], ["La", 0.0291, 0.8486, 0.9287], ["O", 0.1689, 0.3141, 0.6411], ["O", 0.0049, 0.4861, 0.64], ["O", 0.1557, 0.7224, 0.8352], ["O", 0.9752, 0.4895, 0.9629], ["La", 0.3728, 0.814, 0.934], ["Mg", 0.5298, 0.3164, 0.7656], ["La", 0.642, 0.6692, 0.926], ["Mg", 0.6602, 0.5141, 0.6571], ["La", 0.9467, 0.0809, 0.7245], ["O", 0.1647, 0.9685, 0.7921], ["Mg", 0.5139, 0.5001, 0.7059], ["Mg", 0.591, 0.1947, 0.8462], ["O", 0.6571, 0.831, 0.9611], ["Mg", 0.4707, 0.7469, 0.7115], ["O", 0.8237, 0.1482, 0.6404], ["O", 0.5179, 0.6497, 0.7396], ["O", 0.185, 0.9039, 0.7144], ["O", 0.6531, 0.3994, 0.8427]]}, "definitions": "The barrier for holes is the channel's valence edge less the insulator's, and that for electrons is the insulator's conduction edge less the channel's. By our own rule, the glass's valence edge passes over one filled level for every 20 anions, which in oxides usually puts it 0.2 to 0.7 eV under the highest, and with nitrogen can put it further. Its conduction edge passes over up to as many empty levels that are spread over fewer than ten atoms.", "run_times": ["r²SCAN and HSE06 on the channel's crystal (4 atoms): 11 s on 16 vCPUs (Intel Xeon).", "melt, quench and vibrations of the glass with PET-MAD, 6 runs (110 atoms): 2,169 to 2,348 s each on 4 vCPUs (AMD EPYC).", "r²SCAN relaxation of the glass in the DFT code, 6 runs (110 atoms): 108 to 551 s each on 16 vCPUs (AMD EPYC).", "levels of the glass in the DFT code, once with HSE06 and twice with dielectric-dependent PBE0, 6 runs (110 atoms): 311 to 497 s each on 16 vCPUs (AMD EPYC).", "melt and quench of the insulator on the channel with PET-MAD, 10 runs (287 atoms): 1,175 to 1,809 s each on 16 vCPUs (AMD EPYC).", "r²SCAN relaxation of the stack in the DFT code, 10 runs (377 atoms): 331 to 1,487 s each on 16 vCPUs (AMD EPYC, Intel Xeon)."]}